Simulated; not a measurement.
{"formula": "SnSe2", "space_group": "P-3m1", "property": "relaxed structure and ground state", "method": {"name": "B3LYP", "program": "dft", "in_general": "The crystal is relaxed with density functional theory in a plane-wave PAW code, using B3LYP, a hybrid functional that was fitted to molecules, with a fifth of exact exchange, with spin. DFT starts from a learned potential's guess (PET-MAD or PET-OMat) where that lies near the starting structure, and from the starting structure too where the guess goes far. A few collinear magnetic orders are tried wherever a moment survives, and the relaxation keeps the starting symmetry unless such an order lowers it. All this is at 0 K, for perfectly ordered crystals, without zero-point energy, spin–orbit coupling, a Hubbard U or long-range dispersion forces. Here r²SCAN relaxes each crystal first and searches its magnetic orders. B3LYP then relaxes it again on a coarser k-mesh, and its energy is corrected to the usual mesh by the change that r²SCAN shows between the two. In HSE06, where we tested it, that leaves an error of about 2 meV per atom in an insulator, and up to 20 in a metal. Where both functionals give a crystal no moments and a gap of over 0.15 eV, and r²SCAN shows that the coarser mesh displaces its structure, that is corrected in the same way."}, "caution": "Some of these results are doubtful; see the notes after them.", "values": {"volume_Å3_per_atom": 47.88, "density_g_per_cm3": 3.2, "formation_energy_eV_per_atom": -0.296, "band_gap_eV": 1.86, "least_direct_gap_eV": 2.15, "magnetic_order": "none"}, "structure": {"cell": {"a": 3.909, "c": 10.853}, "sites": [["Sn", "1a", 0, 0, 0], ["Se", "2d", "1/3", "2/3", 0.1438]], "relaxed_in": "B3LYP", "starting_structure": "a measured one from the Crystallography Open Database", "before_relaxation": {"space_group": "P-3m1", "cell": {"a": 3.811, "c": 6.136}, "sites": [["Sn", "1a", 0, 0, 0], ["Se", "2d", "1/3", "2/3", 0.249]]}}, "measured": ["The calculation began from the structure of COD 1548807 (Liu and Chang, Journal of Alloys and Compounds, 1992, doi:10.1016/0925-8388(92)90566-r)."], "notes_on_the_results": {"notes": ["Relaxed SnSe₂: space group P-3m1, 3 atoms in the primitive cell, 47.88 Å³ per atom, 3.20 g/cm³", "Neighbours: Sn has 6 Se at 2.74 Å [SnSe₆ octahedron]. Se has 3 Sn at 2.74 Å. The shortest Sn–Sn distance is 3.91 Å.", "The strongest bonds, judged by their lengths, form layers.", "Formation energy: −0.296 eV per atom, from grey Sn (space group Fd-3m) and trigonal Se (space group P3_121).", "Magnetism: no moments.", "r²SCAN had relaxed the crystal to 27.79 Å³ per atom.", "Band gap (B3LYP): 1.86 eV, indirect, from a point near k = (0, 0.15, 0.39) to L. The least direct gap is 2.15 eV, at L. On this structure r²SCAN's gap is 1.16 eV, and its least direct gap is 1.43 eV. Here k is in the reciprocal axes of the conventional cell."], "on_the_method": {"caveats": ["Its layers, chains or molecules are all but unbound in this functional, so its volume probably depends on where the relaxation stopped."]}}, "run_times": {"this_calculation": ["r²SCAN single point, 5 runs (3 atoms): from 3 s (50 k-points) to 5 s (400 k-points) on 4 vCPUs (AMD EPYC), summing to 21 s.", "r²SCAN relaxation, 4 runs (3 atoms): from 5 s (50 k-points, 7 steps) to 28 s (400 k-points, 21 steps) on 4 vCPUs (AMD EPYC), summing to 46 s.", "B3LYP relaxation, 2 runs (3 atoms): 17 s (50 k-points, 2 steps) and 45 s (75 k-points, 23 steps) on 16 vCPUs (AMD EPYC).", "B3LYP single point (3 atoms, 50 k-points): 5 s on 16 vCPUs (AMD EPYC).", "r²SCAN single point with band energies, 2 runs (3 atoms, 72 k-points): 4 s (bands at 18 k-points) and 5 s (bands at 55 k-points) on 4 vCPUs (AMD EPYC).", "B3LYP single point with band energies (3 atoms, 144 k-points, bands at 4 k-points): 11 s on 16 vCPUs (AMD EPYC).", "Together these used 26 vCPU-minutes."]}}